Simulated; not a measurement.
{"formula": "RbSnH", "space_group": "P2_1/m", "property": "effective masses", "method": {"name": "r²SCAN+rVV10 without spin–orbit coupling or phonons, as the bare bands' conductivity masses, averaged over each edge's carriers at 300 K", "program": "The DFT code and BoltzTraP2 26.3.1", "known_error": "In our tests against HSE06 with spin–orbit coupling, r²SCAN's mean masses were 8% off for the electrons of 12 semiconductors and 13% off for the holes of nine, which were mostly too light."}, "notes": ["The layers lie in the ab plane.", "A carrier's mass is the harmonic mean over directions.", "The distance to the next band is the least at one k-point, among the states within 0.1 eV of the edge.", "Spin–orbit coupling on its heavy atoms can change the masses markedly.", "Coordinates of k are in the reciprocal axes of the conventional cell."], "caution": "Some of these results are doubtful; see the notes after them.", "values": {"electron_mass_mₑ": 0.18, "electron_masses_by_direction_mₑ": {"along b": 0.078, "at 14° from the normal to the ab plane": 0.29, "at 14° from a": 3.5}, "electron_mass_within_layers_mₑ": 0.15, "electron_density_of_states_mass_mₑ": 0.57, "effective_density_of_conduction_states_at_300_K_per_cm3": 1.1e+19, "conduction_bottom_at": "zone-boundary point k = (0, 0, 0.5)", "distance_to_the_next_conduction_band_eV": 1.07, "hole_mass_mₑ": 1.0, "hole_masses_by_direction_mₑ": {"at 12° from the normal to the ab plane": 0.46, "along b": 1.8, "at 12° from a": 5.1}, "hole_mass_within_layers_mₑ": 2.4, "hole_density_of_states_mass_mₑ": 2.3, "effective_density_of_valence_states_at_300_K_per_cm3": 9e+19, "valence_top_at": "near k = (0.3, 0, 0.3)", "distance_to_the_next_valence_band_eV": 0.4}, "structure": {"cell": {"a": 5.574, "b": 4.652, "c": 7.41, "beta": 111.82}, "sites": [["Rb", "2e", 0.1607, 0.25, 0.29], ["Sn", "2e", 0.4175, 0.25, 0.8652], ["H", "2e", 0.1045, 0.25, 0.8854]], "relaxed_in": "r²SCAN+rVV10", "starting_structure": "a calculated one from the Alexandria database"}, "ground_state": {"method": "r²SCAN+rVV10", "program": "dft", "energy_above_hull_meV_per_atom": 0, "magnetic_order": "none"}, "notes_on_the_results": {"notes": ["HSE06 puts the conduction bottom near k = (0.17, 0, 0.38), so the electrons' masses may differ from these.", "The remaining notes are on the crystal's structure and ground state.", "At its size, the gap in r²SCAN+rVV10 is typically 20 to 40% too narrow, by our tests, and can be under half the real one."]}, "run_times": {"this_property": ["r²SCAN+rVV10 single point with band energies, 2 runs (6 atoms, 144 k-points): 7 s (bands at 1 k-point) and 12 s (bands at 92 k-points) on 4 vCPUs (AMD EPYC).", "r²SCAN+rVV10 single point with band energies, 4 runs (6 atoms, 144 k-points): from 5 s (bands at 278 k-points) to 10 s (bands at 320 k-points) on 16 vCPUs, summing to 32 s.", "BoltzTraP2, band interpolation and Boltzmann transport (6 atoms, 3 bands, 586 irreducible k-points): 5 s on 4 vCPUs (Intel Xeon).", "Together these used 10 vCPU-minutes."]}}